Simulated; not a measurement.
{"formula": "MgAu6In", "space_group": "I4/mmm", "property": "plasma frequency and Fermi velocity", "method": {"name": "r²SCAN", "program": "The DFT code and BoltzTraP2 26.3.1", "known_error": "In our tests on 28 metals, its plasma frequencies missed the measured ones by 13% in the median and were mostly too high, most of all in the magnets Fe and FeSn, at 1.7 and 2.6 times the measured."}, "notes": ["BoltzTraP2 interpolated the bands from 330 irreducible k-points. The sums over the Fermi surface are at 300 K, without spin–orbit coupling. The plasma frequency is Drude's, unscreened. All electrons are taken to have one mean free path λ, which isn't calculated. Correlations that make electrons heavier are left out."], "structure": {"cell": {"a": 5.033, "c": 11.474}, "sites": [["Mg", "2a", 0, 0, 0], ["Au", "4e", 0, 0, 0.2451], ["Au", "8g", 0, 0.5, 0.1244], ["In", "2b", 0, 0, 0.5]], "relaxed_in": "r²SCAN", "starting_structure": "a calculated one from the Alexandria database"}, "values": {"plasma_frequency_eV": 7.62, "rms_fermi_velocity_1e5_m_per_s": 11.2, "resistivity_times_mean_free_path_1e-16_ohm_m2": 9.87, "lowest_plasma_frequency_eV": 6.85, "highest_plasma_frequency_eV": 7.97, "resistivity_times_mean_free_path_along_best_axis_1e-16_ohm_m2": 9.25, "resistivity_times_mean_free_path_along_worst_axis_1e-16_ohm_m2": 11.4}, "ground_state": {"method": "r²SCAN", "program": "dft", "energy_above_hull_meV_per_atom": 38, "magnetic_order": "none"}, "notes_on_the_results": {"notes": ["The plasma frequency is 7.97 eV in the ab plane and 6.85 along c, with a root mean square of 7.62. On their own k-mesh, these sums have 0.32 states per eV and atom at the Fermi level.", "The resistivity times λ is 9.25 × 10⁻¹⁶ Ω m² in the ab plane and 11.4 along c, with a harmonic mean of 9.87.", "The remaining notes are on the crystal's structure and ground state.", "The crystal's relaxation began in space group Fmmm with 8 atoms in the primitive cell, and ended within 0.03 Å of the higher symmetry of space group I4/mmm.", "Another structure of this formula, one from Alexandria in space group Amm2, lies 19 meV per atom below the crystal."]}, "run_times": {"this_property": ["r²SCAN single point with band energies, 2 runs (8 atoms, 400 k-points): 18 s (bands at 60 k-points) and 27 s (bands at 153 k-points) on 4 vCPUs (AMD EPYC).", "r²SCAN single point with band energies, 3 runs (8 atoms, 400 k-points): from 10 s (bands at 330 k-points) to 33 s (bands at 320 k-points) on 16 vCPUs, summing to 56 s.", "BoltzTraP2, band interpolation and Boltzmann transport, 3 runs (8 atoms, 5 bands): from 9 s (153 irreducible k-points) to 11 s (330 irreducible k-points) on 4 vCPUs (AMD EPYC), summing to 30 s.", "Together these used 20 vCPU-minutes."]}}